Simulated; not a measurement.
{"material": "amorphous C₅₈Si₃₂B₁₀ at 2.629 g/cm³", "nominal_atomic_percent": {"B": 10.0, "C": 58.0, "Si": 32.0}, "how_its_cells_were_made": "Learned potentials (NEPs) cooled 6 melts of about 100 atoms (starting temperature 3800 to 4200 K) at 8.4 to 140 K/ps, at the stated density. Of several coolings of each, the amorphous one of lowest energy was annealed by the learned potential PET-MAD. The amorphous ones were 3 from NEP89 and 2 from the NEP fitted to PBEsol. VASP, in r²SCAN+rVV10 without spin, then relaxed each glass's atoms at 0 K. Springs hindered gas molecules from forming while it was hot. The density is an input. So fast a quench leaves far more dangling bonds than a real film has, and the composition may really crystallise or unmix.", "remarks": ["Some of these results are doubtful; see the notes after them."], "cell": "Number 4 of 5. One cell's values scatter about the glass's.", "atoms_in_the_cell": {"B": 10, "C": 58, "Si": 32}, "structure": {"method": "A learned potential's quench, last relaxed in r²SCAN+rVV10 by our DFT code.", "cubic_cell_side_angstrom": 10.247, "positions_angstrom": {"B": [[6.57, 6.28, 7.01], [1.88, 0.36, 4.55], [5.07, 7.25, 8.37], [8.12, 4.9, 8.42], [7.75, 7.77, 8.2], [0.12, 8.44, 8.01], [0.54, 7.99, 1.47], [7.64, 4.07, 0.93], [7.58, 1.86, 10.18], [8.63, 0.03, 8.7]], "C": [[6.95, 2.5, 4.9], [3.94, 3.77, 1.07], [3.18, 1.11, 8.65], [8.03, 6.28, 7.62], [5.77, 1.46, 8.53], [8.55, 2.92, 0.66], [1.1, 9.64, 8.43], [6.22, 4.65, 4.17], [1.37, 0.59, 0.32], [6.39, 2.44, 9.28], [4.52, 9.63, 0.58], [3.57, 6.44, 1.05], [9.43, 7.44, 0.81], [0.96, 8.13, 2.94], [6.13, 3.26, 4.08], [0.61, 9.82, 4.62], [3.36, 6.0, 5.86], [1.9, 5.37, 3.27], [9.01, 0.29, 2.19], [9.42, 4.08, 8.22], [9.79, 9.2, 5.17], [6.25, 8.31, 8.45], [8.04, 3.05, 5.61], [5.12, 0.48, 3.66], [1.55, 8.26, 0.28], [3.58, 7.77, 8.46], [2.75, 4.78, 8.28], [8.87, 8.82, 8.16], [0.74, 2.52, 2.68], [5.5, 5.66, 7.98], [6.13, 7.29, 5.81], [6.85, 8.48, 2.11], [3.95, 8.21, 3.6], [5.04, 5.43, 3.64], [0.86, 1.67, 9.55], [10.19, 7.37, 3.75], [9.29, 7.98, 4.61], [4.26, 9.92, 6.48], [0.65, 6.94, 7.95], [3.7, 2.98, 6.28], [1.3, 9.53, 9.87], [0.57, 3.37, 5.91], [7.77, 0.26, 10.0], [6.6, 5.06, 0.9], [3.35, 3.01, 4.69], [7.45, 5.21, 4.68], [9.91, 4.73, 5.56], [7.19, 10.04, 5.93], [8.41, 4.35, 5.27], [1.06, 9.66, 3.24], [3.95, 2.48, 1.52], [8.27, 1.06, 3.05], [0.63, 0.83, 8.26], [0.97, 4.81, 0.26], [7.3, 7.39, 2.81], [9.38, 4.75, 2.61], [1.83, 1.8, 8.35], [9.5, 1.0, 7.64]], "Si": [[4.66, 6.91, 4.76], [4.92, 5.3, 1.76], [2.0, 3.34, 7.25], [10.11, 3.35, 9.79], [9.33, 2.66, 6.89], [3.07, 9.53, 7.9], [2.83, 4.86, 10.16], [3.72, 9.87, 4.66], [5.94, 8.98, 6.62], [6.4, 4.44, 9.22], [7.54, 7.1, 4.64], [8.84, 9.88, 6.55], [0.9, 4.32, 2.04], [0.15, 5.58, 3.98], [2.45, 6.5, 7.55], [9.74, 5.68, 7.21], [9.09, 2.79, 2.54], [6.03, 9.93, 9.46], [4.41, 1.46, 7.25], [0.49, 6.7, 9.87], [2.62, 7.07, 2.7], [5.14, 9.3, 2.43], [3.27, 4.82, 4.36], [4.62, 2.27, 3.38], [6.89, 0.73, 4.41], [8.43, 6.21, 1.84], [3.47, 8.02, 0.09], [0.61, 0.75, 2.04], [3.4, 0.95, 0.31], [8.27, 9.19, 1.08], [4.16, 4.75, 7.07], [1.53, 2.36, 4.46]]}}, "density": {"method": "It's an input.", "g_per_cm3": 2.63}, "pressure": {"method": "The static pressure at that density, in r²SCAN+rVV10 by our DFT code.", "known_error": "It was within 1.5 GPa of VASP's in 19 films. It depends on the quench, and isn't a prediction of a deposited film's stress.", "gpa": -6.4}, "thermal_conductivity": {"method": "Calculated by the harmonic theory of Allen and Feldman, in r²SCAN+rVV10 without spin, by our plane-wave PAW DFT code. That relaxed the cell's atoms again at its volume, to 0.003 eV/Å, and found its force constants by perturbation theory, at 500 eV and the k-point (¼, ¼, ¼). They were interpolated to 4×4×4 wavevectors, with the long-ranged forces of the Born charges. A mode's diffusivity sums its couplings to the others by the heat flux, and we gave that sum's delta function a Gaussian's standard deviation of 1.9 meV, which is four spacings of the lower half of the modes. The modes have Bose–Einstein statistics, and the structure is frozen at every temperature. Anharmonicity, the long free paths of sound waves, any electrons' heat and a film's interfaces are left out.", "known_error": "It failed its check, and can read far too low. For 17 films of silicon nitride, silicon and carbon at room temperature, it gave a median 0.7 of the measured value, and 0.4 to 1.0 for eight in ten. It told them apart no better than one constant does. Hydrogenated silicon came out at a third of the measured value, and a bulk diamond-like carbon at under a tenth. Three carbon films read 0.8 to 1.5 at room temperature, and 0.4 to 0.9 at 100 K.", "cautions": ["Some of these results are doubtful; see the notes after them."], "at_300_k_w_per_m_k": 1.41, "along_x_y_and_z_at_300_k_w_per_m_k": [1.41, 1.58, 1.24], "by_temperature_w_per_m_k": {"100 K": 0.542, "150 K": 0.876, "200 K": 1.12, "250 K": 1.29, "300 K": 1.41, "400 K": 1.56, "500 K": 1.64, "600 K": 1.7}, "notes_on_the_results": {"cautions": ["In this cell, halving or doubling the Gaussian changes the value at 300 K by 15%.", "In this cell, halving or doubling the Gaussian changes the value at 100 K by 31%."]}}, "dielectric_response": {"method": "Perturbation theory in r²SCAN+rVV10 by our DFT code, on a shifted 2×2×2 mesh, with the ions' part from the harmonic modes at Γ. One soft mode can dominate that part in a cell.", "known_error": "These weren't checked against measurements, and defect levels in a quenched cell's gap can inflate them. In 16 cells the electronic constant was a median 7% above that of a method in VASP, and the static one 11%.", "electronic_dielectric_constant": 8.79, "static_dielectric_constant": 13.4, "mean_born_charges_e": {"B": 1.32, "C": -1.74, "Si": 2.75}}, "notes_on_the_results": {"remarks": ["1 of the 6 melts ended with crystallites or stacked layers, and is left out."]}, "run_times": ["r²SCAN+rVV10 relaxation, perturbation theory with a field and Allen–Feldman sums in our DFT code (100 atoms): 482 s on 16 vCPUs (AMD EPYC)."]}